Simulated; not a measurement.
{"material": "amorphous Hf₇₀Al₂₁Ti₉ oxide", "nominal_atomic_percent": {"Al": 7.25, "Hf": 24.18, "O": 65.46, "Ti": 3.11}, "how_its_cells_were_made": "The learned potential PET-MAD-S 1.6 cooled 6 melts of about 100 atoms (starting temperature 4200 to 4400 K) at 92 to 98 K/ps, with its pressure corrected to DFT's, to 45% of their starting temperature, and then to 300 K in a few ps. VASP, in r²SCAN+rVV10 without spin, then relaxed each glass's atoms and volume at 0 K. Springs kept the hot anions from pairing. So fast a quench leaves more disorder than a real glass has, and the composition may really crystallise or unmix.", "cell": "Number 5 of 6. One cell's values scatter about the glass's.", "atoms_in_the_cell": {"Al": 6, "Hf": 24, "O": 65, "Ti": 4}, "structure": {"method": "A learned potential's quench, last relaxed in r²SCAN+rVV10 by our DFT code.", "cubic_cell_side_angstrom": 10.687, "positions_angstrom": {"Al": [[2.18, 9.59, 1.01], [3.54, 3.26, 3.66], [6.41, 1.91, 4.62], [6.75, 3.82, 7.38], [3.82, 10.66, 9.47], [0.65, 9.87, 3.23]], "Hf": [[1.94, 3.29, 0.92], [10.0, 5.23, 1.19], [0.79, 4.5, 4.12], [6.62, 4.65, 2.29], [5.37, 9.02, 4.28], [8.32, 7.74, 10.48], [7.48, 7.08, 6.97], [2.35, 10.25, 6.55], [1.42, 6.96, 6.44], [8.46, 10.29, 4.52], [5.54, 0.26, 7.12], [1.15, 1.85, 8.63], [8.63, 7.3, 3.53], [5.42, 3.01, 10.06], [8.57, 1.74, 8.0], [8.67, 4.57, 5.35], [5.01, 5.76, 4.88], [9.03, 2.42, 2.72], [3.88, 3.08, 7.01], [5.15, 6.48, 10.19], [1.89, 6.69, 10.17], [2.57, 6.81, 2.67], [10.21, 4.98, 8.43], [9.46, 9.56, 7.47]], "O": [[3.81, 4.09, 5.31], [8.22, 3.01, 6.53], [3.56, 6.83, 8.99], [5.93, 6.95, 8.32], [0.74, 10.49, 1.53], [6.01, 4.85, 0.31], [4.77, 1.41, 8.92], [6.41, 7.78, 0.19], [5.14, 4.14, 8.21], [7.64, 1.13, 3.49], [1.06, 1.78, 10.63], [3.56, 3.59, 10.54], [9.31, 5.93, 10.03], [0.93, 6.41, 8.33], [10.16, 0.7, 3.57], [0.95, 1.15, 6.73], [8.74, 6.84, 1.58], [9.91, 8.88, 3.71], [4.26, 9.47, 5.96], [4.76, 10.13, 2.81], [9.09, 1.37, 0.98], [8.69, 6.61, 5.4], [3.66, 1.13, 6.55], [8.38, 3.94, 1.49], [4.87, 1.98, 3.77], [0.92, 6.51, 1.46], [5.89, 2.36, 6.4], [10.04, 0.42, 8.89], [3.51, 6.43, 6.3], [9.71, 5.39, 3.48], [5.75, 1.99, 1.08], [1.66, 8.59, 10.39], [8.38, 5.27, 7.61], [3.55, 10.6, 0.51], [1.82, 2.72, 4.55], [9.23, 9.4, 0.2], [10.13, 3.0, 8.54], [2.29, 0.14, 8.62], [7.23, 2.9, 8.93], [7.39, 0.13, 8.0], [7.28, 8.82, 3.61], [0.08, 5.04, 6.19], [6.58, 5.05, 6.01], [6.82, 6.17, 3.48], [4.28, 7.32, 3.71], [7.41, 3.48, 3.91], [2.21, 3.36, 7.98], [0.82, 4.69, 10.39], [9.3, 0.55, 6.15], [2.99, 2.13, 2.23], [9.97, 3.03, 4.58], [8.63, 7.99, 8.46], [1.49, 6.46, 4.43], [6.4, 0.08, 5.25], [5.8, 7.54, 5.86], [3.54, 6.62, 0.84], [2.54, 8.4, 7.33], [4.73, 9.52, 8.44], [2.41, 4.61, 2.81], [8.13, 8.93, 6.15], [0.31, 8.73, 6.55], [2.07, 8.78, 2.61], [0.19, 3.52, 2.16], [4.86, 4.51, 3.15], [1.54, 10.54, 4.65]], "Ti": [[4.35, 7.76, 7.37], [4.53, 1.06, 2.07], [10.18, 0.27, 0.22], [0.49, 1.5, 5.0]]}}, "density": {"method": "The volume that VASP's r²SCAN+rVV10 gave after the learned potential's quench.", "known_error": "It was 4% from the measured density (root mean square) in 45 oxide glasses and dense films.", "g_per_cm3": 7.72}, "thermal_conductivity": {"method": "Calculated by the harmonic theory of Allen and Feldman, in r²SCAN+rVV10 without spin, by our plane-wave PAW DFT code. That relaxed the cell's atoms again at its volume, to 0.003 eV/Å, and found its force constants by perturbation theory, at 500 eV and Γ. They were interpolated to 4×4×4 wavevectors, with the long-ranged forces of the Born charges. A mode's diffusivity sums its couplings to the others by the heat flux, and we gave that sum's delta function a Gaussian's standard deviation of 1.2 meV, which is four spacings of the lower half of the modes. The modes have Bose–Einstein statistics, and the structure is frozen at every temperature. Anharmonicity, the long free paths of sound waves, any electrons' heat and a film's interfaces are left out.", "known_error": "It usually reads low, and it failed its check on films. For about 55 bulk oxide glasses at room temperature, it gave a median 0.8 of the measured value, and 0.65 to 1.1 for eight in ten. About a quarter of those were measured as diffusivities, which we multiplied by our own heat capacities. For 19 oxide and nitride films the median was 0.8 too, but that range was 0.5 to 1.6, and it predicted the changes between one laboratory's films no better than assuming none. In–Zn and In–Ga–Zn oxides read 0.45 to 0.75, and no oxide of Hf or Zr could be checked. Other temperatures are nearly unchecked, and the cold values can be much lower still, as Si₃N₄'s was at 100 K.", "cautions": ["Some of these results are doubtful; see the notes after them."], "at_300_k_w_per_m_k": 0.791, "along_x_y_and_z_at_300_k_w_per_m_k": [0.809, 0.767, 0.796], "by_temperature_w_per_m_k": {"100 K": 0.37, "150 K": 0.519, "200 K": 0.637, "250 K": 0.726, "300 K": 0.791, "400 K": 0.874, "500 K": 0.921, "600 K": 0.95}, "notes_on_the_results": {"cautions": ["In this cell, some interpolated modes away from Γ are imaginary, and are left out."]}}, "dielectric_response": {"method": "Perturbation theory in r²SCAN+rVV10 by our DFT code, on a shifted 2×2×2 mesh, with the ions' part from the harmonic modes at Γ. One soft mode can dominate that part in a cell.", "known_error": "These weren't themselves checked against measurements. In 356 oxide cells both constants were a median 2% above those of a method in VASP, whose static constant erred by about 25% against measured oxides. That one was 1.6 to 1.8 times too high for five of nine films with much La or Zr, and only 0.4 to 0.6 of the four highest measured constants, those of Nb₂O₅, SrTa₂O₆, LaLuO₃ and a bismuth borate.", "electronic_dielectric_constant": 4.12, "static_dielectric_constant": 18.0, "mean_born_charges_e": {"Al": 3.01, "Hf": 4.96, "O": -2.4, "Ti": 4.66}}, "run_times": ["r²SCAN+rVV10 relaxation, perturbation theory with a field and Allen–Feldman sums in our DFT code (99 atoms): 884 s on 16 vCPUs (AMD EPYC)."]}